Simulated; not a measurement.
{"formula": "Pt7Zn12", "space_group": "Pbam", "property": "surface energy and work function", "of": {"face": "(1 1 0)", "termination": "Zn, with Pt at 0.12 Å and Zn at 0.41 Å beneath it as cut"}, "method": {"name": "r²SCAN on a slab", "program": "dft"}, "notes": ["The cut parts a slightly buckled plane of atoms, and a face that ends in the whole plane can have very different values.", "The cut breaks 34.0 Pt–Zn (2.59 to 2.88 Å) and 14.6 Zn–Zn (2.59 to 3.24 Å) bonds per nm², for the two new faces together.", "The slab is bare and stoichiometric. A learned potential (PET-OMat) chose its cut and starting positions, from which r²SCAN relaxed it.", "The values leave out spin–orbit coupling."], "caution": "Some of these results are doubtful; see the notes after them.", "structure": {"cell": {"a": 6.953, "b": 28.817, "c": 2.774}, "sites": [["Pt", "2a", 0, 0, 0], ["Pt", "4g", 0.0058, 0.1442, 0], ["Pt", "4g", 0.0381, 0.7188, 0], ["Pt", "4g", 0.0369, 0.5675, 0], ["Zn", "4h", 0.1236, 0.0713, 0.5], ["Zn", "4h", 0.1309, 0.6433, 0.5], ["Zn", "4h", 0.1399, 0.216, 0.5], ["Zn", "4h", 0.183, 0.492, 0.5], ["Zn", "4h", 0.2278, 0.8006, 0.5], ["Zn", "4h", 0.2547, 0.8986, 0.5]], "relaxed_in": "r²SCAN", "starting_structure": "a measured one from the Crystallography Open Database", "slab": {"atoms": 76, "thickness_A": 13.5, "surface_cell": {"a": 2.77, "b": 29.64, "gamma": 90.0}}}, "values": {"surface_energy_J_per_m2": null, "work_function_eV": null}, "ground_state": {"method": "r²SCAN", "program": "dft", "energy_above_hull_meV_per_atom": 1, "magnetic_order": "none"}, "notes_on_the_results": {"notes": ["More than 3.5 Å below the face, neighbouring atoms move 0.5 Å against each other as the slab relaxes, so it may no longer be a piece of this crystal. So its figures are unreliable, and none is given as a value."], "on_the_method": {"known_error": "None applies, since it gives no value."}}, "run_times": {"this_property": ["The learned potential PET-OMat, first guess at the structure, which DFT may not use (38 atoms): 11 s on 4 vCPUs (AMD EPYC).", "The learned potential PET-OMat, screening and relaxations of candidate slabs, 5 runs: from 82 s (at most 112 atoms, 1 face) to 4.0 min (at most 112 atoms, 5 faces) on 16 vCPUs (Intel Xeon), summing to 11 min.", "r²SCAN relaxation in a fixed cell, 5 runs (cell with vacuum): from 64 s (38 atoms, 78 k-points, 4 steps) to 5.2 min (76 atoms, 26 k-points, 4 steps) on 16 vCPUs, summing to 16 min.", "r²SCAN single point, 8 runs: from 73 s (38 atoms, 160 k-points, cell with vacuum) to 5.7 min (76 atoms, 40 k-points, cell with vacuum) on 16 vCPUs, summing to 23 min.", "Together these used 13 vCPU-hours.", "These runs were for 5 cuts of its faces together."]}}